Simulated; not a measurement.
{"formula": "Ba2OSe", "space_group": "Pmn2_1", "property": "point defect", "of": {"defect": "interstitial Se"}, "method": {"name": "HSE06 supercell at one k-point, with the atoms held where r²SCAN+rVV10 left them after a search in PBEsol, and corrected for its size", "program": "VASP 6.6.1, with our DFT code for the band gap and the permittivities, and pydefect 0.10.1 for the correction"}, "notes": ["Charges from 0 to −2 were calculated, in a supercell of 48 atoms whose images lie 10.7 Å apart. There, at one mean-value k-point, away from Γ, VASP relaxed twelve defect structures with PBEsol, and then, with r²SCAN+rVV10, the best at each charge that the defect held. A relaxation stops, often at its first step in the second functional, once it is predicted to gain under 4 meV more in the first or 8 meV in the second, and that gain is counted. One that runs out of steps may have up to 50 meV left. The size correction (after Kumagai and Oba) uses a static permittivity of 13 to 22 by axis.", "Only its likeliest places were calculated, so a lower one may have been missed. Only the nearest neighbours are listed, so longer bonds may be left out.", "The remaining notes are on the crystal's structure and ground state.", "The gap in r²SCAN+rVV10 is typically 20 to 30% too narrow, by our tests."], "caution": "Some of these results are doubtful; see the notes after them.", "values": {"host_band_gap_eV": 2.9, "stable_charges": [0, -2], "further_charges_may_be_stable": true, "transition_levels": [{"charges": "0/-2", "above_valence_band_eV": 1.88, "below_conduction_band_eV": 1.02}]}, "structure": {"cell": {"a": 4.107, "b": 8.483, "c": 6.553}, "sites": [["Ba", "2a", 0, 0.07, 0], ["Ba", "2a", 0, 0.6508, 0.0856], ["O", "2a", 0, 0.1251, 0.6207], ["Se", "2a", 0, 0.6479, 0.5933]], "relaxed_in": "r²SCAN+rVV10", "starting_structure": "a calculated one from the Open Quantum Materials Database"}, "ground_state": {"method": "r²SCAN+rVV10", "program": "our DFT code", "energy_above_hull_meV_per_atom": 104, "magnetic_order": "none"}, "notes_on_the_results": {"notes": ["VASP then ran HSE06 on three of the defect's structures and on the perfect cell, with the atoms held. Those are the states that were stable in r²SCAN or might become so, and the hybrid hasn't tested any other charge. The valence-band top is the perfect cell's highest level, moved by r²SCAN's step from its k-point to the true top, and the gap of 2.9 eV is HSE06's by our DFT code.", "As the Fermi level rises through the gap, the defect's charge goes from 0 to −2. (0/−2) lies 1.88 eV above the valence-band top and 1.02 eV below the conduction-band bottom. It takes more than one electron at once (negative U), and there the charge −1 lies 0.15 eV higher. No positive state was found to be stable in the gap.", "Counting from the valence-band top, the study from r²SCAN+rVV10's energies, in the same gap, has (0/−2) at 1.79 eV.", "At a charge of −2, it has 6 Ba at 2.89 to 3.40 Å and 2 O at 3.13 to 3.37 Å, and one O atom has moved 1.5 Å away from it. At a charge of 0, it has 1 O at 1.85 Å, and one O atom has moved 1.2 Å away from it.", "At a charge of −2 at least one starting structure didn't settle, or rearranged the whole cell, and is left out. No run was made at a positive charge, since the search stops where PBEsol shows no level of the defect's own for more holes, so such a state isn't ruled out.", "HSE06 often makes so wide a gap too narrow, by a few tenths of an eV or, in the widest, by over 2 eV, so levels may lie further from one edge or both than is given, and one just inside the true gap may be missed.", "The remaining notes are on the crystal's structure and ground state.", "Another structure of this formula, one built by analogy with a form of Ba₂OTe, in space group P4/nmm, lies 75 meV per atom below the crystal."], "on_the_method": {"known_error": "This sort of defect wasn't checked systematically, but donors' levels deeper than 0.1 eV were 0.3 eV from measured ones on average, and anion vacancies' 0.5 eV."}}, "run_times": {"this_property": ["Our DFT code, r²SCAN single point, 2 runs (8 atoms): 15 s (54 k-points) and 27 s (168 k-points) on 4 vCPUs (Intel Xeon).", "Our DFT code, r²SCAN single point with band energies, 3 runs (8 atoms): from 15 s (54 k-points, bands at 4 k-points) to 45 s (54 k-points, bands at 84 k-points) on 4 vCPUs (Intel Xeon), summing to 77 s.", "Our DFT code, HSE06 single point with band energies (8 atoms, 54 k-points, bands at 4 k-points): 80 s on 16 vCPUs (Intel Xeon).", "Our DFT code, r²SCAN DFPT Γ-point phonons, permittivity and Born charges with their ground state (8 atoms, 72 k-points, further k-points of its own for the field's response): 55 s on 16 vCPUs (Intel Xeon).", "pydefect, finite-size charge corrections, 8 runs: 2 to 3 s each on 4 vCPUs, summing to 17 s.", "Its runs, timed or not, include those on the perfect crystal, and the semilocal search for the defect's structures."]}}